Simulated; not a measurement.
{"formula": "RbH3As4O12", "space_group": "P1", "property": "effective masses", "method": {"name": "r²SCAN without spin–orbit coupling or phonons, as the bare bands' conductivity masses, averaged over each edge's carriers at 300 K", "program": "The DFT code and BoltzTraP2 26.3.1", "known_error": "We have no test on bands as narrow as its holes', whose masses depend strongly on the functional, and whose real carriers often hop as small polarons, while in our tests the electrons' masses of 12 semiconductors were 8% off HSE06's."}, "notes": ["A carrier's mass is the harmonic mean over directions.", "The distance to the next band is the least at one k-point, among the states within 0.1 eV of the edge.", "Values are capped at 50 mₑ. A heavier mass is only rough, and the interpolation's noise can make it far too light.", "Coordinates of k are in the reciprocal axes of the conventional cell.", "The remaining notes are on the crystal's structure and ground state.", "The gap in r²SCAN is typically 20 to 30% too narrow, by our tests."], "structure": {"cell": {"a": 5.185, "b": 7.068, "c": 7.826, "alpha": 116.52, "beta": 94.66, "gamma": 95.34}, "sites": [["Rb", "1a", 0.0024, 0.0014, -0.0014], ["H", "1a", 0.4884, 0.0451, 0.7038], ["H", "1a", 0.506, 0.9439, 0.2956], ["H", "1a", 0.9766, 0.5196, 0.0199], ["As", "1a", 0.1476, 0.3575, 0.6896], ["As", "1a", 0.3971, 0.6832, 0.5677], ["As", "1a", 0.5955, 0.305, 0.4367], ["As", "1a", 0.8425, 0.6319, 0.3197], ["O", "1a", 0.0921, 0.3468, 0.8891], ["O", "1a", 0.1082, 0.7732, 0.4886], ["O", "1a", 0.2191, 0.6193, 0.7361], ["O", "1a", 0.3113, 0.4109, 0.3783], ["O", "1a", 0.4136, 0.2327, 0.6071], ["O", "1a", 0.498, 0.0473, 0.2448], ["O", "1a", 0.4942, 0.9428, 0.7562], ["O", "1a", 0.581, 0.7602, 0.3955], ["O", "1a", 0.6863, 0.5807, 0.622], ["O", "1a", 0.7751, 0.3697, 0.2637], ["O", "1a", 0.8882, 0.2178, 0.51], ["O", "1a", 0.8906, 0.649, 0.1163]], "relaxed_in": "r²SCAN", "starting_structure": "a calculated one from the Materials Project"}, "values": {"electron_mass_mₑ": 0.58, "electron_masses_by_direction_mₑ": {"at 14° from a": 0.48, "at 12° from [01−1]": 0.59, "at 15° from [111]": 0.72}, "electron_density_of_states_mass_mₑ": 0.57, "effective_density_of_conduction_states_at_300_K_per_cm3": 1.1e+19, "conduction_bottom_at": "Γ", "distance_to_the_next_conduction_band_eV": 1.28, "hole_mass_mₑ": 18, "hole_masses_by_direction_mₑ": {"at 4° from a": 7.6, "at 16° from b": 42, "at 16° from the normal to the ab plane": "over 50"}, "hole_density_of_states_mass_mₑ": 17, "effective_density_of_valence_states_at_300_K_per_cm3": 1.8e+21, "valence_top_at": "zone-boundary point k = (0, 0.5, 0)", "distance_to_the_next_valence_band_eV": 0.03}, "ground_state": {"method": "r²SCAN", "program": "dft", "energy_above_hull_meV_per_atom": 0, "magnetic_order": "none"}, "notes_on_the_results": {"notes": ["Holes, whose edge lies at the zone-boundary point k = (0, 0.5, 0): 7.59 mₑ at 4° from a, 41.8 at 16° from b and 100 at 16° from the normal to the ab plane, with a harmonic mean of 18.1. Their density-of-states mass, with all bands and valleys, is 17.1 mₑ. At the edge's own wavevector, the next band lies 0.12 eV lower. Among the states within 0.1 eV of the edge, that vertical distance falls to about 0.03 eV."]}, "run_times": {"this_property": ["r²SCAN single point with band energies, 5 runs (20 atoms, 45 k-points): from 26 s (bands at 106 k-points) to 63 s (bands at 320 k-points) on 16 vCPUs (Intel Xeon), summing to 3.4 min.", "r²SCAN single point with band energies (20 atoms, 45 k-points, bands at 1 k-point): 24 s on 4 vCPUs (Intel Xeon).", "BoltzTraP2, band interpolation and Boltzmann transport (20 atoms, 6 bands, 616 irreducible k-points): 8 s on 4 vCPUs (AMD EPYC).", "Together these used 56 vCPU-minutes."]}}